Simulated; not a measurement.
{"formula": "LiSrGdTe3", "space_group": "Cmcm", "property": "magnetic ordering temperature, exchange couplings and magnons", "method": {"name": "r²SCAN+rVV10 fit to collinear orders' energies, with a classical Monte Carlo", "program": "The DFT code and UppASD 6.0.2", "known_error": "Our tests had too few crystals with such spins to give its error."}, "notes": ["These values belong to the calculated collinear order, which may well not be the real one, and another order would have others.", "The couplings are from the energies of collinear orders, with the relaxed crystal held. 12 runs were made, in cells of up to 24 atoms. The k-meshes have 12 to 24 points.", "The Curie–Weiss temperature is much rougher than an ordering temperature, and can have the wrong sign where couplings compete.", "With the same couplings, quantum spins S would have mean-field and Curie–Weiss temperatures (S + 1)/S times as large as these classical ones.", "The model leaves out the spins' dipolar energy, which matters where they order at a few kelvin.", "The values leave out spin–orbit coupling.", "The remaining notes are on the crystal's structure and ground state.", "The gap in r²SCAN+rVV10 is typically 20 to 30% too narrow, by our tests.", "With spin–orbit coupling a gap in r²SCAN+rVV10 is usually too narrow, so it needn't be nearer the real one than the gap without.", "r²SCAN+rVV10 can choose the wrong magnetic order, or give one to a crystal that really has none."], "caution": "Some of these results are doubtful; see the notes after them.", "structure": {"cell": {"a": 4.448, "b": 14.516, "c": 11.465}, "sites": [["Li", "4c", 0, 0.4765, 0.25], ["Sr", "4c", 0, 0.7542, 0.25], ["Gd", "4a", 0, 0, 0], ["Te", "4c", 0, 0.0838, 0.25], ["Te", "8f", 0, 0.3595, 0.0644]], "relaxed_in": "r²SCAN+rVV10", "starting_structure": "a calculated one from the Open Quantum Materials Database"}, "values": {"neel_temperature_K": null}, "ground_state": {"method": "r²SCAN+rVV10", "program": "dft", "energy_above_hull_meV_per_atom": 23, "magnetic_order": "antiferromagnetic"}, "notes_on_the_results": {"notes": ["The fit is too poor for any of the figures below to be given as a value. Such a misfit comes from couplings of more than two spins, from orbitals that are filled differently in different orders, or from longer couplings than could be fitted.", "They are fitted to E = −Σ J e·e over pairs of unit vectors, so a positive J favours parallel spins. There are 4 couplings, out to 7.6 Å, which take in those of longer bonds. Of the couplings, 1 is too small to tell from none, and taken as none. The model lacks a coupling between spins two steps apart along a row of neighbours, at 8.9 Å, which no order in a merely doubled cell can show. The fit misses the energies by 0.08 meV per spin, where those energies span 1.1 meV per spin. The spins are Gd 7.0 μB, by the orders' net moments.", "The chief couplings in meV, each with the first atom's number of such neighbours and how their spins lie: Gd–Gd −0.16 (2 at 4.45 Å, opposed), −0.33 (2 at 5.73 Å, opposed), −0.07 (4 at 7.59 Å, half opposed).", "All of one atom's couplings add up to: Gd +0.98 meV. In such a sum each counts as positive where it favours this order. In the model, parallel spins lie 1.1 meV per spin above this order, with the structure held.", "Cooled in UppASD, the model ends in a spiral or canted state, 0.01 meV per spin below this order. That gain is 2.7% of the cooled state's energy. In that state the Gd–Gd pairs at 7.59 Å that are parallel in this order have a mean cosine of −0.22, and the Gd–Gd pairs at 7.59 Å that are opposed in this order have a mean cosine of −0.22. The gain is under twice what the fit misses its own energies by, so it doesn't show which state is really lower.", "In a classical Monte Carlo (UppASD) the cooled state orders at 1.9 K, against 3.9 K in mean field. That state isn't the collinear order that was calculated. The Curie–Weiss temperature is −4.8 K for these classical spins.", "The remaining notes are on the crystal's structure and ground state.", "The ground state's band edges weren't searched for again with spin–orbit coupling, so its gap with that may be too wide."]}, "run_times": {"this_property": ["r²SCAN+rVV10 single point, 7 runs (24 atoms, spin-polarised): from 10 s (12 k-points) to 45 s (15 k-points) on 16 vCPUs (Intel Xeon), summing to 2.6 min.", "r²SCAN+rVV10 single point, 5 runs (spin-polarised): from 15 s (12 atoms, 24 k-points) to 63 s (24 atoms, 12 k-points) on 4 vCPUs (Intel Xeon), summing to 2.9 min.", "UppASD, classical Heisenberg Monte Carlo temperature scan with the model's ground state (4 spins and 16 couplings per cell, supercells of some thousands of spins): 17 s on 16 vCPUs (AMD EPYC).", "Together these used 57 vCPU-minutes."]}}